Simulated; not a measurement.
{"formula": "Ca3TeO6", "space_group": "P2_1/c", "property": "point defect", "of": {"defect": "C on O's site", "site": ["O", "4e", 0.26, 0.7258, 0.43]}, "method": {"name": "r²SCAN supercell at one k-point, searched from several starting structures in PBEsol, relaxed in VASP, given its energies by single points in our DFT code, corrected for its size, and set against HSE06's band edges", "program": "VASP 6.6.1 for the supercells' structures, with our DFT code for their energies, our DFT code for the band edges and the permittivity, and pydefect 0.10.1 for the correction", "known_error": "Twenty-four acceptors' levels were 0.26 eV from measured ones on average, and mostly too deep; formation energies were 0.5 eV off for Schottky and Frenkel pairs, nearly all in halides, and a like calculation of neutral oxygen vacancies was 0.8 eV off. All those tests but the oxygen vacancies' had VASP's energies for the supercells, and not our DFT code's. The cells weren't relaxed again in our DFT code, which would usually change the energies only slightly. A capture's relaxation and emission peak are more sensitive to that."}, "notes": ["The remaining notes are on the crystal's structure and ground state.", "The gap in r²SCAN is typically 20 to 30% too narrow, by our tests."], "caution": "Some of these results are doubtful; see the notes after them.", "structure": {"cell": {"a": 5.566, "b": 5.812, "c": 9.742, "beta": 124.55}, "sites": [["Ca", "2a", 0, 0, 0], ["Ca", "4e", 0.2288, 0.0549, 0.745], ["Te", "2d", 0.5, 0, 0.5], ["O", "4e", 0.1689, 0.1784, 0.4505], ["O", "4e", 0.26, 0.7258, 0.43], ["O", "4e", 0.3885, 0.0542, 0.2752]], "relaxed_in": "r²SCAN", "starting_structure": "a calculated one from the Materials Project"}, "values": {"host_band_gap_eV": 5.45, "stable_charges": null, "transition_levels": [{"charges": "+4/+2", "above_valence_band_eV": 2.48, "below_conduction_band_eV": 2.98}, {"charges": "+2/0", "above_valence_band_eV": null, "below_conduction_band_eV": null}, {"charges": "0/-1", "above_valence_band_eV": null, "below_conduction_band_eV": null}, {"charges": "-1/-2", "above_valence_band_eV": 4.41, "below_conduction_band_eV": 1.04}], "formation_energy_with_fermi_level_at_valence_band_top_eV": {"+4": -4.4, "+3": -1.84, "+2": null, "+1": 3.92, "0": null, "-1": 10.44, "-2": 14.85}, "formation_energy_with_fermi_level_in_mid_gap_eV": 6.0, "growth_for_these_energies": {"favours_the_defect": "most", "chemical_potentials_from_elements_at_0_K_eV": {"C": -1.15, "O": -2.29}, "in_equilibrium_with": ["elemental Te", "solid CaO from the Materials Project", "solid CaCO₃ from the Materials Project"]}, "unpaired_electrons": {"+4": 0, "+2": null, "0": 0, "-1": 1, "-2": 0}}, "ground_state": {"method": "r²SCAN", "program": "our DFT code", "energy_above_hull_meV_per_atom": 0, "magnetic_order": "none"}, "notes_on_the_results": {"notes": ["Charges from +4 to −2 were calculated, in a supercell of 80 atoms whose images lie 11.1 Å apart. There, at one mean-value k-point, away from Γ, VASP relaxed 26 defect structures with PBEsol, and then, with r²SCAN, the best at each charge that the defect held. A relaxation stops, often at its first step in the second functional, once it is predicted to gain under 4 meV more in the first or 8 meV in the second, and that gain is counted. One that runs out of steps may have up to 50 meV left. The size correction (after Kumagai and Oba) uses a static permittivity of 11.5 to 17.8 by axis. Of three sites it is on the one that is lowest at a charge of −2, by 0.12 and 0.13 eV in PBEsol. Its other charges were started only there, and on another site its levels may differ.", "Aligned by the mean electrostatic potential, HSE06's valence-band top lies 0.82 eV below r²SCAN's, and its conduction-band bottom 0.32 eV above r²SCAN's, whose gap is 4.31 eV with the supercell's settings. These values leave out spin–orbit coupling, which hardly changes the ground state's gap. Unless it is said below, a deep level stays put while those edges move, so its depth changes by that edge's shift.", "The formation energies and levels are from single points in our DFT code with r²SCAN, at the same k-point, on the structures that VASP relaxed: the perfect cell's and the defect's at charges of +4, +3, +2, +1, 0, −1 and −2. The elements' energies are our DFT code's too, as the chemical potentials are. The structures, the spins, the orbitals that decide which states count and the relaxation that follows a capture are VASP's. So are r²SCAN's own gap and band edges above, and the energy by which the perfect crystal traps a carrier, which therefore compares only roughly with the energies here.", "The level (+4/+2) takes more than one electron at once, but there the charge +3 lies 0.08 eV higher, so near that a negative U isn't shown.", "At a charge of −2, it has 1 Te at 1.95 Å and 4 Ca at 2.30 to 2.61 Å, where O had 1 Te at 1.94 Å and 3 Ca at 2.32 to 2.58 Å. At a charge of −1, with one unpaired electron and 71% of the atoms' spin on one C, it has 1 Te at 2.00 Å and 4 Ca at 2.37 to 2.71 Å, where O had 1 Te at 1.94 Å and 3 Ca at 2.32 to 2.58 Å. At a charge of +2, it has 3 O at 1.29 Å, where O had 1 Te at 1.94 Å and 3 Ca at 2.32 to 2.58 Å (of which 3 Ca are now 2.99 to 4.61 Å away and 1 Te is now 2.54 Å away), and lies 2.1 Å off the site, and one O atom has moved 1.6 Å towards the defect's site. At a charge of +4, it has 3 O at 1.27 to 1.34 Å, where O had 1 Te at 1.94 Å and 3 Ca at 2.32 to 2.58 Å (of which 3 Ca are now 2.89 to 4.60 Å away and 1 Te is now 2.89 Å away), and lies 2.1 Å off the site, and one O atom has moved 1.1 Å off its site.", "The closed shell at a charge of 0 came out unstable beside a stable open one, from whose structure it wasn't started. So a lower form or spin of it may have been missed, and its energy and levels aren't settled.", "These numbers aren't settled, and are only for information. With the Fermi level at the valence-band top, the formation energy came out at 8.01 eV at a charge of 0.", "O₂ is taken as no richer than at 1000 K and 1 bar, and all else is at 0 K. With the Fermi level near enough to the valence-band top its energy is below zero, so it would form until it had pushed the Fermi level back.", "The size correction reaches 2.4 eV, so the energy at a charge of +4 is less sure. By this method, the last electron at a charge of −2 is bound hardly more deeply, if at all, than one that traps itself in the perfect crystal, which gains 1.00 eV with its self-interaction avoided. So it may belong or pass to the host, and that charge may not be stable. Its structure at a charge of 0 isn't described here, and may differ by bonds that are broken or made. No charge more positive than +4 was calculated, though it may reach one, so a level may be missing, and the formation energy too high. At a charge of +2 and +4 it has moved so far that it is really an interstitial beside a vacancy. Only the nearest neighbours are listed, so longer bonds may be left out. HSE06 often makes so wide a gap too narrow, by a few tenths of an eV or, in the widest, by over 2 eV, so levels may lie further from one edge or both than is given, and one just inside the true gap may be missed. The edges' error also passes into the formation energies of charged states, and of those with a shallow or localised carrier.", "Another form of this crystal is 2 meV per atom lower, so this one may be unstable to a distortion that this supercell can't hold.", "With two or more holes, this defect may have a lower structure than the search found, since the atoms around it can then bond or move in more ways than were tried. So the values that this is likeliest to change aren't given, and the others are for the structures that were found."]}, "run_times": {"this_property": ["Our DFT code, r²SCAN single point, 9 runs: from 16 s (20 atoms, 36 k-points) to 87 s (80 atoms, 1 k-point, charged cell) on 4 vCPUs, summing to 7.0 min.", "Our DFT code, HSE06 single point with band energies (20 atoms, 24 k-points, bands at 5 k-points): 96 s on 16 vCPUs (AMD EPYC).", "Our DFT code, r²SCAN single point with band energies (20 atoms, 72 k-points, bands at 4 k-points): 18 s on 4 vCPUs (AMD EPYC).", "Our DFT code, r²SCAN DFPT Γ-point phonons, permittivity and Born charges with their ground state (20 atoms, 36 k-points, further k-points of its own for the field's response): 42 s on 16 vCPUs (AMD EPYC).", "pydefect, finite-size charge corrections, 30 runs: 1 to 3 s each on 4 vCPUs, summing to 71 s.", "Its runs, timed or not, include those on the perfect crystal, and any on an element, but not those behind its hull of competing phases."]}}